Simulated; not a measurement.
{"material": "amorphous As₂₈Se₇₂", "family": "selector and phase-change alloys", "design": {"base": "Se", "second": "As", "second_percent": 28, "third": null, "third_percent": 0, "fourth": null, "fourth_percent": 0}, "nominal_atomic_percent": {"As": 28.0, "Se": 72.0}, "method": "One cell of this glass, which learned potentials quenched from the melt and DFT then relaxed. One cell's values scatter about the glass's. The melts were cooled under a load, which was chosen to bring six trial glasses near their measured densities. So fast a quench leaves more disorder than a real glass has, and the composition may really crystallise or unmix. VASP then calculated the cells in r²SCAN+rVV10 at one k-point, without spin. A cell counts as relaxed if no force is over 0.15 eV/Å. A learned potential proposes how the ions follow a strain or a field, and directions in which it slides are pinned. That can leave one cell's modulus a fifth too high. The moduli are Voigt's averages, an upper bound. Neighbours are counted within 0.4 Å of the sum of their covalent radii but not across four-membered rings, and their means are over the atoms. The mean bond length averages each kind of bond's median. The formation energy is from the elements' crystals and molecules, whose runs had their own cutoff and k-meshes, with no correction. The electrons' responses are plain r²SCAN's. The spectrum is of independent electrons on a finer mesh, with the empty bands raised by HSE06's shift. Tauc's line is fitted where α is 100,000 to 400,000 per cm. The index is at 1550 nm, from that spectrum alone. The index leaves out the defects' absorption, below the Tauc gap or under 0.25 eV in r²SCAN. A nearly gapless cell's index can be a fifth from the others'.", "check_against_measurements": {"summary": "Against measurements on chalcogenide films and glasses, this method's mean error, and its root-mean-square error in a change, were: density 3% low and 4% (32 cases, and 1 with no value); Young's modulus 14% low and 20% (32 cases); index 7% high and 11% (18 cases); dielectric constant κ 4% high and 24% (8 cases, and 2 with no value); Tauc gap 22% low and 29% (27 cases). Over amorphous materials of all sorts, they were 1% high and 2% for 50 bond lengths, and 1% high and 13% for 53 coordination numbers. Between like materials the Tauc gap did no better than predicting no change. There were too few cases to judge dielectric constant κ. No formation energy or thermal conductivity was compared.", "properties": {"density": {"bar": "met", "least_change_taken_as_resolved": "10%"}, "Young's modulus": {"bar": "missed, with an error in a change of 20%, against a bar of 13% and 44% for predicting no change", "least_change_taken_as_resolved": "22%"}, "refractive index": {"bar": "missed, with an error in a change of 11%, against a bar of 3.5% and 22% for predicting no change", "least_change_taken_as_resolved": "13%"}, "mean bond length": {"bar": "missed, with an error in a change of 2.7% among films, against a bar of 2% and 22% for predicting no change", "least_change_taken_as_resolved": "4%"}, "mean coordination number": {"bar": "missed, with an error in a change of 13% (15% among films), against a bar of 10% and 69% for predicting no change", "least_change_taken_as_resolved": "17%"}}, "failed": {"Tauc gap, between like materials": "an error in a change of 29%, against a bar of 9% and 24% for predicting no change"}}, "atoms_in_the_cell": {"As": 28, "Se": 72}, "density_g_per_cm3": 4.345, "youngs_modulus_gpa": 14.388, "mean_coordination": 2.28, "mean_bond_length_angstrom": 2.412, "formation_energy_ev_per_atom": 0.009, "bulk_modulus_gpa": 11.967, "shear_modulus_gpa": 5.536, "failures": [], "structure_from_the_learned_potential": {"cubic_cell_side_angstrom": 14.37, "positions_angstrom": {"As": [[10.82, 9.056, 2.779], [6.588, 11.255, 7.484], [4.991, 1.489, 5.524], [9.948, 12.422, 6.226], [1.213, 12.895, 11.721], [14.079, 4.834, 9.826], [10.972, 1.774, 12.547], [4.275, 0.405, 11.724], [1.684, 2.784, 7.566], [4.989, 7.791, 4.526], [5.378, 10.852, 2.213], [11.902, 5.321, 6.432], [0.819, 10.457, 9.461], [8.576, 4.797, 7.392], [1.358, 13.609, 7.784], [13.547, 1.702, 2.916], [12.928, 12.294, 4.339], [13.43, 5.828, 13.007], [2.261, 8.759, 1.94], [14.076, 6.567, 3.543], [0.962, 0.632, 0.163], [10.437, 0.661, 4.848], [13.543, 0.986, 10.11], [2.453, 2.81, 3.089], [7.963, 6.179, 0.648], [8.544, 3.483, 3.075], [2.847, 9.34, 6.943], [8.434, 2.045, 10.055]], "Se": [[0.877, 10.537, 11.897], [13.065, 7.264, 5.677], [9.262, 4.154, 0.836], [4.781, 6.221, 11.068], [13.896, 2.549, 0.651], [6.323, 3.192, 9.851], [0.538, 9.927, 6.415], [8.016, 11.189, 5.542], [2.676, 11.958, 8.968], [13.196, 2.563, 8.375], [7.447, 13.97, 3.403], [13.891, 13.48, 13.399], [8.429, 9.263, 2.33], [3.213, 0.754, 4.115], [6.445, 13.6, 7.986], [8.337, 12.617, 1.74], [2.136, 8.441, 9.073], [9.702, 5.91, 5.595], [0.562, 14.155, 2.464], [10.735, 2.497, 3.247], [4.001, 4.456, 3.941], [12.054, 5.734, 2.358], [4.09, 1.772, 0.644], [7.97, 7.034, 2.892], [2.286, 1.019, 9.121], [10.294, 8.111, 8.506], [4.85, 10.169, 4.555], [11.491, 6.068, 8.709], [2.446, 2.053, 11.926], [0.458, 3.21, 4.353], [11.586, 10.854, 1.33], [9.69, 12.606, 8.595], [3.395, 12.261, 2.108], [9.445, 10.866, 12.53], [4.512, 13.778, 6.634], [11.275, 0.339, 10.674], [6.369, 5.815, 7.269], [5.771, 1.124, 13.458], [9.552, 3.477, 11.578], [3.007, 7.232, 5.814], [4.897, 9.032, 0.92], [7.983, 2.644, 6.38], [0.852, 11.796, 5.004], [1.992, 7.78, 14.11], [6.699, 7.915, 6.275], [11.094, 9.245, 12.037], [12.723, 0.117, 5.489], [5.875, 9.74, 11.531], [6.961, 1.695, 2.43], [4.174, 5.496, 1.767], [0.161, 6.974, 11.266], [8.267, 10.828, 9.135], [2.009, 4.621, 9.063], [9.178, 0.444, 13.438], [10.133, 1.818, 6.957], [14.205, 8.777, 2.793], [13.847, 3.661, 11.945], [11.63, 9.527, 9.781], [3.065, 3.431, 13.764], [1.803, 10.932, 1.033], [7.885, 0.095, 11.504], [6.236, 7.874, 10.181], [6.086, 4.499, 11.85], [7.512, 9.727, 13.234], [4.027, 3.31, 6.769], [11.668, 10.79, 5.78], [6.159, 4.555, 0.939], [0.847, 5.827, 0.349], [10.727, 12.869, 2.11], [3.307, 12.948, 12.951], [13.585, 13.239, 8.894], [11.33, 7.488, 0.994]]}}, "structure_relaxed_by_dft": {"cubic_cell_side_angstrom": 14.382, "positions_angstrom": {"As": [[11.17, 9.028, 2.664], [6.508, 11.425, 7.411], [4.832, 1.759, 5.539], [9.96, 12.287, 6.226], [1.162, 12.965, 11.76], [13.659, 4.543, 9.657], [10.994, 1.871, 12.584], [4.219, 0.438, 11.822], [1.713, 2.838, 7.526], [5.322, 7.395, 4.916], [5.627, 10.298, 2.088], [12.096, 5.371, 6.485], [0.819, 10.466, 9.382], [8.91, 4.608, 7.32], [1.277, 13.737, 7.77], [13.405, 1.62, 2.845], [13.013, 12.082, 4.495], [13.282, 5.726, 12.902], [2.358, 8.705, 1.7], [14.287, 6.6, 3.51], [0.917, 0.621, 0.192], [10.382, 0.447, 4.696], [13.484, 0.87, 10.163], [2.205, 2.932, 3.099], [7.8, 6.289, 0.792], [8.473, 3.447, 3.113], [3.197, 9.381, 7.211], [8.417, 1.976, 10.102]], "Se": [[0.658, 10.635, 11.814], [13.244, 7.268, 5.619], [9.116, 4.265, 0.884], [4.815, 6.231, 10.98], [13.863, 2.546, 0.619], [6.332, 3.17, 9.897], [0.957, 9.675, 6.157], [8.019, 11.025, 5.569], [2.602, 12.078, 8.933], [13.012, 2.472, 8.44], [7.439, 13.911, 3.386], [13.869, 13.428, 13.477], [8.753, 9.344, 2.331], [2.962, 0.956, 4.277], [6.706, 13.817, 7.655], [8.473, 12.67, 1.713], [2.376, 8.615, 9.341], [9.916, 5.711, 5.458], [0.571, 14.179, 2.491], [10.634, 2.363, 3.134], [3.667, 4.621, 4.0], [12.261, 5.706, 2.335], [3.978, 1.887, 0.771], [8.009, 7.23, 2.998], [2.154, 1.105, 9.206], [10.233, 8.341, 8.355], [4.613, 9.595, 4.244], [11.586, 6.365, 8.635], [2.387, 2.122, 11.971], [0.11, 3.246, 4.291], [11.71, 10.879, 1.155], [9.496, 12.705, 8.578], [3.863, 12.019, 2.21], [9.435, 11.02, 12.422], [4.544, 14.011, 6.637], [11.228, 0.232, 10.85], [6.838, 5.879, 7.604], [5.681, 1.16, 13.573], [9.609, 3.505, 11.454], [3.476, 7.118, 6.488], [4.809, 8.84, 0.5], [7.959, 2.584, 6.291], [0.977, 11.862, 5.274], [1.645, 7.842, 13.876], [7.148, 7.918, 6.47], [11.09, 9.421, 11.865], [12.701, 14.367, 5.39], [5.898, 9.749, 11.503], [6.919, 1.631, 2.456], [4.02, 5.744, 1.936], [13.946, 7.074, 11.202], [8.049, 10.978, 9.202], [1.57, 4.779, 8.915], [9.147, 0.697, 13.62], [9.971, 1.478, 6.854], [14.352, 8.845, 2.79], [13.764, 3.513, 11.856], [11.572, 9.796, 9.602], [3.094, 3.537, 13.757], [2.052, 11.027, 1.091], [7.861, 0.146, 11.749], [6.37, 7.873, 10.214], [5.999, 4.469, 11.89], [7.558, 9.84, 13.203], [4.006, 3.461, 7.07], [11.729, 10.657, 6.041], [5.999, 4.702, 1.134], [0.867, 5.759, 0.145], [10.885, 12.809, 2.153], [3.22, 12.994, 13.055], [13.504, 13.219, 8.815], [11.6, 7.419, 0.892]]}}, "run_times": ["melt and quench on a learned NEP in LAMMPS, and an anneal on PET-MAD-S 1.6, 6 runs (100 atoms): 739 to 891 s each on 4 vCPUs (AMD EPYC, Intel Xeon).", "r²SCAN+rVV10 relaxation in VASP, 6 runs (100 atoms): 879 to 1,586 s each on 16 vCPUs (AMD EPYC, Intel Xeon).", "r²SCAN response to a field in VASP, 4 runs (100 atoms): 2,341 to 4,036 s each on 16 vCPUs (AMD EPYC, Intel Xeon).", "r²SCAN+rVV10 force constants in VASP, 4 runs (100 atoms): 465 to 912 s each on 16 vCPUs (AMD EPYC, Intel Xeon).", "r²SCAN+rVV10 elastic constants in VASP, 5 runs (100 atoms): 664 to 1,295 s each on 16 vCPUs (AMD EPYC).", "HSE06 levels in VASP, 4 runs (100 atoms): 184 to 264 s each on 16 vCPUs (AMD EPYC).", "r²SCAN optical spectrum in VASP, 4 runs (100 atoms): 566 to 880 s each on 16 vCPUs (AMD EPYC).", "r²SCAN+rVV10 elastic constants in VASP, with no result: 336 s on 16 vCPUs (AMD EPYC)."]}